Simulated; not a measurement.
{"formula": "KDyMgCl6", "space_group": "P-31c", "property": "band gap", "method": {"name": "HSE06, without phonons or spin–orbit coupling", "program": "our DFT code"}, "notes": ["HSE06's band edges were sought on its k-mesh, at points where the ground state's bands lie at or near their edges, and where its own levels pointed to a narrower gap. So a place that symmetry doesn't fix is usually taken from those bands, and is only rough.", "Real 4f levels can lie within the gap, and absorb light below it.", "Coordinates of k are in the reciprocal axes of the conventional cell.", "The remaining notes are on the crystal's structure and ground state.", "Dy is calculated as trivalent, with its 4f electrons held in the core, so their moment and levels are left out. Its PAW file is pslibrary's, regenerated with an added f projector that was set by agreement with VASP."], "values": {"band_gap_eV": 6.76, "gap_type": "indirect", "valence_top_at": "near k = (0.39, 0, 0)", "conduction_bottom_at": "Γ", "least_direct_gap_eV": 6.79, "least_direct_gap_at": "Γ"}, "structure": {"cell": {"a": 6.688, "c": 13.172}, "sites": [["K", "2b", 0, 0, 0], ["Dy", "2c", "1/3", "2/3", 0.25], ["Mg", "2d", "2/3", "1/3", 0.25], ["Cl", "12i", 0.0144, 0.3778, 0.6391]], "relaxed_in": "r²SCAN+rVV10", "starting_structure": "a calculated one from the Alexandria database"}, "ground_state": {"method": "r²SCAN+rVV10", "program": "our DFT code", "energy_above_hull_meV_per_atom": 22, "band_gap_eV": 5.86, "magnetic_order_without_4f_moments": "none"}, "notes_on_the_results": {"on_the_method": {"known_error": "In our tests on 19 halides to which it gave over 6 eV, HSE06 was 2 eV narrower than the measured gap on average."}}, "run_times": {"this_property": ["Our DFT code, HSE06 single point with band energies (18 atoms, 12 k-points, bands at 5 k-points): 2.5 min on 16 vCPUs (Intel Xeon)."]}}